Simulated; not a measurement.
{"formula": "GeF2", "space_group": "P2_12_12_1", "property": "piezoelectric response", "method": {"name": "r²SCAN+rVV10, from the Berry phases and stresses of strained cells, the Born charges and the vibrations at Γ, at 0 K, with the response to a field in r²SCAN", "program": "dft", "known_error": "In our tests of r²SCAN on three crystals like wurtzite, d₃₃ was 2 to 20% from the measured one, and a soft crystal's coefficients, or those whose electrons' and atoms' parts largely cancel, can be much further off."}, "notes": ["The coefficients are the independent ones of one domain, in Voigt's notation, with x along a and y in the plane of a and b. e is for a held strain, and d for a free crystal.", "The remaining notes are on the crystal's structure and ground state.", "The gap of a halide in r²SCAN+rVV10 is typically 25 to 35% too narrow, by our tests."], "values": {"largest_longitudinal_e_C_per_m2": 0.39, "largest_longitudinal_d_pC_per_N": 13.8, "largest_shear_d_pC_per_N": 32.6, "size_of_hydrostatic_d_pC_per_N": 0.0, "largest_longitudinal_g_mV_m_per_N": 84.4, "largest_thickness_coupling_k2_percent": 2.9, "largest_shear_thickness_coupling_k2_percent": 7.3, "largest_clamped_film_e31f_C_per_m2": 0.56, "largest_harvesting_figure_GPa": 1.6, "e_C_per_m2": {"e14": 0.28, "e25": 0.18, "e36": 0.55}, "d_pC_per_N": {"d14": 18.3, "d25": 21.1, "d36": 32.6}, "elastic_constants_GPa": {"C11": 23.1, "C12": 20.1, "C13": 7.7, "C22": 46.2, "C23": 10.7, "C33": 40.3, "C44": 15.4, "C55": 8.6, "C66": 16.9}}, "structure": {"cell": {"a": 4.458, "b": 5.118, "c": 8.02}, "sites": [["Ge", "4a", 0.2479, 0.0052, 0.1271], ["F", "4a", 0.0399, 0.5886, 0.5275], ["F", "4a", 0.0691, 0.2337, 0.2841]], "relaxed_in": "r²SCAN+rVV10", "starting_structure": "a measured one from the Crystallography Open Database"}, "ground_state": {"method": "r²SCAN+rVV10", "program": "dft", "energy_above_hull_meV_per_atom": 21, "magnetic_order": "none"}, "notes_on_the_results": {"notes": ["The longitudinal e is largest in size along (x, y, z) = (0.58, 0.58, 0.58), at +0.39 C/m². Of that, −0.01 comes from the electrons with the atoms held, and +0.40 from the atoms' shifts, to which the vibration at 149 cm⁻¹ (58% Ge and 42% F, by kinetic energy) gives +0.22.", "A plate's most nearly longitudinal thickness vibration has a coupling k² of up to 2.9%, with the plate's normal along (x, y, z) = (0.73, 0.38, 0.56). Along it, the static permittivity with the cell held is 15.6, and the stiffness against stretching is 32 GPa. A shear thickness vibration's k² is up to 7.3%, with the normal along (x, y, z) = (0.77, 0.00, 0.64). Its motion is along (x, y, z) = (0.00, 1.00, 0.00), with an e of 0.41 C/m² in size and a stiffness at zero field of 16.3 GPa. The static permittivity along that normal is 14.7.", "In a film that its substrate holds in the plane, the transverse coefficient e₃₁,f, which is the charge on its faces for a stretch in the plane, is up to 0.56 C/m² in size, with the film's normal along (x, y, z) = (0.24, 0.20, 0.95). With that normal, e₃₁,f is −0.56 C/m² for a stretch along (x, y, z) = (−0.69, 0.72, 0.02), against +0.35 for one across that. Of the −0.56, +0.03 comes from the electrons with the atoms held, and −0.59 from the atoms' shifts, to which the vibration at 149 cm⁻¹ (58% Ge and 42% F, by kinetic energy) gives −0.56. The harvesting figure e₃₁,f²/ε is up to 1.6 GPa, with the normal along (x, y, z) = (0.32, 0.25, 0.91), where e₃₁,f is 0.55 C/m² in size and the film's relative permittivity is 21.6.", "In size, the largest longitudinal d is 13.8 pC/N, along (x, y, z) = (0.58, 0.58, 0.58). The largest voltage coefficient g of a plate with electrodes on its faces, which is d over the free crystal's permittivity, both along its normal, is 84.4 mV m/N, along (x, y, z) = (0.68, 0.52, 0.52). The largest shear coefficient of any cut is 32.6 pC/N in size, with the field along c, and the shear in the plane normal to the field. The crystal isn't polar, so an equal pressure on all sides gives no polarisation.", "The remaining notes are on the crystal's structure and ground state.", "Its volume ends 9% smaller than in the measured structure from which it began. The calculation leaves out thermal and zero-point expansion."]}, "run_times": {"this_property": ["r²SCAN+rVV10 finite-difference Γ-point phonons with their ground state (12 atoms, 48 k-points): 40 s on 16 vCPUs (AMD EPYC).", "r²SCAN DFPT permittivity and Born charges with their ground state (12 atoms, 48 k-points, further k-points of its own for the field's response): 9 s on 16 vCPUs (AMD EPYC).", "r²SCAN+rVV10 single point with Berry-phase polarisation, 7 runs (12 atoms, 90 k-points): 51 to 93 s each on 4 vCPUs, summing to 8.2 min.", "Together these used 46 vCPU-minutes."]}}